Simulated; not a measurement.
{"material": "HfO2 with Er on 6.25% of the cation sites and compensating vacancies on 1.56% of the O sites, as a (001) film at +2% biaxial strain", "wanted": "its permittivity, stiffness and piezoelectric constants", "series": ["HfO2 with 2 X on cation sites and 1 anion vacancy, in a cell of 32 formula units, as a (001) film at +2% strain: the element X changes", "Fluorite oxides with 2 Er on cation sites and 1 anion vacancy, in a cell of 32 formula units, as a (001) film at +2% strain: the host changes", "HfO2 with 2 Er on cation sites and 1 anion vacancy, in a cell of 32 formula units, as a (001) film: the strain changes"], "method": "Plane-wave PAW DFT in our DFT code, at 0 K, in a neutral periodic cell of 32 formula units, Hf30Er2O63, with a smooth cutoff centred at 570 eV (510 in HSE06). Structures were searched with the learned potential PET-MAD, and relaxed on the forces of r²SCAN+rVV10. The cations are in one fixed quasi-random arrangement. Vacancies and guest anions are on the lowest sites that a search of each stress-free phase found. The search for the tetragonal phase leans against forms in which Hf and Zr lose their eighth bond, so such a form can lie lower. The film is a bulk cell with no surfaces, whose plane is held at this strain from the same composition's stress-free polar phase (positive is tensile). It can stretch and shear out of that plane. The other phases are clamped to that plane, each in the lowest of the orientations that fit it best. One that wasn't found may last in an orientation that fits less well. The 4f shell of Er is held in the core. Values in r²SCAN, PBEsol and LDA are each relaxed again in that functional, on its own lattice. Gaps are between the last filled and the first empty level on four k-points that include Γ, after a search for lower electronic states, and HSE06's are on the r²SCAN+rVV10 structures. Optical permittivities and Born charges are by perturbation theory, on k-points that our DFT code refines. The ions' harmonic response, the stiffness and the Berry phases are by finite differences on the k-point (¼, ¼, ¼).", "definitions": "Permittivities are relative and at fixed strain, stiffnesses are at fixed field, and piezoelectric constants are the proper ones. All are those of one domain, with no part from moving walls, hopping defects or a change of phase. Axes 1, 2 and 3 are x, y and z, which lie along or near each cell's a, b and c. In the polar phase a is the long axis, and c points along the polarisation as counted from the fluorite structure. The tetragonal phase has a cell like the fluorite's, and its fourfold axis is that of its largest shift, which is usually a. d33f is along the normal of the film, with the plane across it clamped. A mean is a third of the trace. Stiffnesses are the slopes of the stress in the strained state, and C13 is that of σ3. The effective polar frequency is that at which one vibration with all the Born charges' strength would give the ions' part of the permittivity. The shifts are means along axis 3, for a field or a strain along it, and linearity is tested only there. Coordinations are Hoppe's effective ones.", "known_errors": ["Mean errors of r²SCAN+rVV10 against measurements at room temperature, with marks that were set beforehand: monoclinic and polar fluorites' static permittivity, 17% on 4 values (mark 25%); bulk yttria-stabilised zirconia's static permittivity, 21% on 4 values (mark 20%) and 44% on 1 change with doping, which misses; doped tetragonal and cubic films' static permittivity, 41% on 6 values (mark 25%), which misses; yttria-stabilised zirconia's optical permittivity, 9% on 1 value (mark 10%).", "For HfO2 and its alloys alone, the sizes were off by these amounts: static permittivity −31 to +145% (8 values).", "For ZrO2 and its alloys alone, the sizes were off by these amounts: static permittivity −11 to +27% (6 values); optical permittivity +9% (1 value).", "Laboratories differ by up to about half on these permittivities. Stiffnesses, piezoelectric constants, strained films and uncompensated vacancies weren't checked against measurements.", "Against denser k-meshes, in one or two doped cells, the semilocal permittivities, stiffnesses and e33 moved by 0.2% at most, and the shears' e by under 2%, but the one k-point splits tetragonal HfO2's two equal principal values by up to 6%.", "In 16 polar cells VASP, along our DFT code's patterns of shifts, differed on average by 2.9% in the ions' part of ε33, 3.7% in e33 and 0.6% in C33.", "In 3 doped hafnias, the standard deviation between two or three quasi-random arrangements was 0 to 2% in the monoclinic phase's mean static permittivity, 1 to 5% in the polar one's, 18 to 39% in the tetragonal one's and 7 to 43% in e33.", "In 5 doped zirconias, the standard deviation between two or three quasi-random arrangements was 0 to 1% in the monoclinic phase's mean static permittivity, 1 to 10% in the polar one's, 2 to 7% in the tetragonal one's and 3 to 32% in e33."], "phases": {"polar orthorhombic (Pca2₁)": {"mean_static_permittivity": {"r²SCAN+rVV10": 23.2, "r²SCAN": 24.4, "PBEsol": 24.7, "LDA": 23.0}, "static_permittivity_normal_to_the_film": {"r²SCAN+rVV10": 23.9, "r²SCAN": 25.3, "PBEsol": 24.9, "LDA": 23.0}, "static_permittivity_11_22_33": {"r²SCAN+rVV10": [19.9, 25.8, 23.9], "r²SCAN": [20.3, 27.5, 25.3], "PBEsol": [21.3, 27.9, 24.9], "LDA": [20.3, 25.8, 23.0]}, "mean_optical_permittivity": {"r²SCAN+rVV10": 4.66, "r²SCAN": 4.63, "PBEsol": 5.06, "LDA": 5.09}, "e33_C_per_m2": {"r²SCAN+rVV10": -1.95, "r²SCAN": -2.0, "PBEsol": -1.88, "LDA": -1.91}, "e31_C_per_m2": {"r²SCAN+rVV10": -2.69, "r²SCAN": -3.38, "PBEsol": -2.65, "LDA": -2.0}, "e32_C_per_m2": {"r²SCAN+rVV10": -1.71, "r²SCAN": -1.89, "PBEsol": -1.67, "LDA": -1.5}, "e15_C_per_m2": {"r²SCAN+rVV10": -0.52, "r²SCAN": -0.66, "PBEsol": -0.53, "LDA": -0.39}, "e24_C_per_m2": {"r²SCAN+rVV10": 0.41, "r²SCAN": 0.34, "PBEsol": 0.44, "LDA": 0.52}, "d33f_pm_per_V": {"r²SCAN+rVV10": -5.47, "r²SCAN": -5.68, "PBEsol": -5.52, "LDA": -5.38}, "C11_C22_C33_GPa": {"r²SCAN+rVV10": [266, 370, 357], "r²SCAN": [208, 361, 355], "PBEsol": [256, 353, 342], "LDA": [319, 377, 355]}, "C23_C13_C12_GPa": {"r²SCAN+rVV10": [110, 76, 84], "r²SCAN": [105, 55, 61], "PBEsol": [108, 77, 83], "LDA": [118, 101, 110]}, "C44_C55_C66_GPa": {"r²SCAN+rVV10": [86, 68, 104], "r²SCAN": [84, 55, 97], "PBEsol": [80, 63, 98], "LDA": [86, 77, 110]}, "gap_eV": {"r²SCAN+rVV10": 3.82, "r²SCAN": 3.92, "PBEsol": 3.43, "LDA": 3.37, "HSE06": 4.95}, "lattice_constants_A": {"r²SCAN+rVV10": [5.349, 5.132, 5.013], "r²SCAN": [5.365, 5.145, 5.032], "PBEsol": [5.345, 5.132, 5.009], "LDA": [5.297, 5.091, 4.959]}, "what_explains_them_in_r²SCAN+rVV10": {"angles_deg": [89.7, 90.0, 90.0], "volume_per_cation_site_A3": 34.4, "density_g_per_cm3": 10.101, "by_element": {"Er": {"coordination": 6.3, "bond_A": 2.263, "bader_charge_e": 2.21, "mean_born_charge_e": 3.89, "shift_against_O_pm_per_MV_per_cm": 0.96, "shift_against_O_pm_per_percent_of_strain": -1.95}, "Hf": {"coordination": 6.5, "bond_A": 2.14, "bader_charge_e": 2.73, "mean_born_charge_e": 5.16, "shift_against_O_pm_per_MV_per_cm": 0.82, "shift_against_O_pm_per_percent_of_strain": -1.29}, "O": {"coordination": 3.3, "bond_A": 2.145, "bader_charge_e": -1.37, "mean_born_charge_e": -2.58}}, "mean_stress_in_the_plane_GPa": 8.4, "anions'_mean_polar_shift_A": 0.254, "vacancies'_and_guest_anions'_sites": [{"what": "anion vacancy", "bonded_sites": ["Er", "Hf", "Hf"], "nearest_dopant_A": 2.1}], "effective_polar_frequency_per_cm": 282, "ions'_part_of_the_permittivity_33": {"linear": 19.3, "between fields of ±1 MV/cm": 19.3}, "with_the_ions_clamped": {"e33_C_per_m2": 0.53, "C33_GPa": 424}, "ions'_part_of_e33_C_per_m2": {"linear": -2.48, "between strains of ±0.5%": -2.48}}}, "tetragonal (P4₂/nmc)": {"not_found": "It distorted past our own limits for counting it as that phase. It ended 0.42 Å rms from the pure tetragonal phase, with 8 atoms over 0.7 Å from its sites, and 27% of the way to the antipolar phase."}, "monoclinic (P2₁/c)": {"orientation": "It has its long axis (when stress-free) in the film's plane and its twofold axis in the film's plane.", "mean_static_permittivity": {"r²SCAN+rVV10": 17.0, "r²SCAN": 17.4, "PBEsol": 17.9, "LDA": 17.0}, "static_permittivity_normal_to_the_film": {"r²SCAN+rVV10": 19.0, "r²SCAN": 19.5, "PBEsol": 20.2, "LDA": 19.3}, "static_permittivity's_principal_values": {"r²SCAN+rVV10": [14.6, 17.2, 19.1], "r²SCAN": [15.0, 17.6, 19.5], "PBEsol": [15.4, 18.0, 20.2], "LDA": [14.6, 17.2, 19.3]}, "mean_optical_permittivity": {"r²SCAN+rVV10": 4.49, "r²SCAN": 4.47, "PBEsol": 4.86, "LDA": 4.89}, "gap_eV": {"r²SCAN+rVV10": 4.19, "r²SCAN": 4.28, "PBEsol": 3.75, "LDA": 3.67, "HSE06": 5.32}, "lattice_constants_A": {"r²SCAN+rVV10": [5.349, 5.132, 5.143], "r²SCAN": [5.365, 5.145, 5.156], "PBEsol": [5.345, 5.132, 5.143], "LDA": [5.297, 5.091, 5.099]}, "what_explains_them_in_r²SCAN+rVV10": {"angles_deg": [90.2, 99.6, 90.0], "volume_per_cation_site_A3": 34.81, "density_g_per_cm3": 9.985, "by_element": {"Er": {"coordination": 6.8, "bond_A": 2.256, "bader_charge_e": 2.21, "mean_born_charge_e": 3.85, "shift_against_O_pm_per_MV_per_cm": 0.52}, "Hf": {"coordination": 6.6, "bond_A": 2.121, "bader_charge_e": 2.72, "mean_born_charge_e": 5.1, "shift_against_O_pm_per_MV_per_cm": 0.57}, "O": {"coordination": 3.4, "bond_A": 2.128, "bader_charge_e": -1.36, "mean_born_charge_e": -2.55}}, "mean_stress_in_the_plane_GPa": -0.1, "vacancies'_and_guest_anions'_sites": [{"what": "anion vacancy", "bonded_sites": ["Hf", "Hf", "Hf"], "nearest_dopant_A": 3.6}], "effective_polar_frequency_per_cm": 342, "ions'_part_of_the_permittivity_33": {"linear": 14.4, "between fields of ±1 MV/cm": 14.5}}}}, "changes": {"from": "HfO2 with Er on 6.25% of the cation sites and compensating vacancies on 1.56% of the O sites, as a (001) film at 0% biaxial strain", "the polar phase's static permittivity normal to the film": {"r²SCAN+rVV10": 2.0, "r²SCAN": 2.7, "PBEsol": 2.1, "LDA": 1.4, "methods_agree_on_the_sign": "yes"}, "the polar phase's e33, in C/m²": {"r²SCAN+rVV10": -0.62, "r²SCAN": -0.8, "PBEsol": -0.64, "LDA": -0.53, "methods_agree_on_the_sign": "yes"}, "the polar phase's d33 with its plane clamped, in pm/V": {"r²SCAN+rVV10": -2.09, "r²SCAN": -2.65, "PBEsol": -2.22, "LDA": -1.84, "methods_agree_on_the_sign": "yes"}}, "r²SCAN+rVV10_structure_of_the_polar_phase": {"cell_A": [[10.697, 0.0, 0.0], [0.0, 10.265, 0.0], [-0.002, 0.048, 10.026]], "fractional_positions": {"Er": "0.9882 0.9952 0.9987; 0.7679 0.4831 0.7436", "Hf": "0.9852 0.9916 0.5010; 0.0178 0.7544 0.7492; 0.0186 0.7565 0.2491; 0.9850 0.4917 0.9995; 0.9837 0.4930 0.4968; 0.0160 0.2571 0.7510; 0.0167 0.2600 0.2500; 0.7681 0.9905 0.7461; 0.7677 0.9967 0.2550; 0.7404 0.7695 0.0204; 0.7354 0.7590 0.4992; 0.7652 0.4926 0.2486; 0.7340 0.2562 0.0005; 0.7333 0.2551 0.4972; 0.4838 0.9921 0.9982; 0.4823 0.9950 0.4971; 0.4986 0.7641 0.7427; 0.5143 0.7575 0.2497; 0.4859 0.4912 0.0035; 0.4869 0.4887 0.5041; 0.5155 0.2547 0.7507; 0.5154 0.2579 0.2493; 0.2602 0.9933 0.7500; 0.2657 0.9927 0.2479; 0.2346 0.7555 0.9990; 0.2328 0.7570 0.4983; 0.2669 0.4886 0.7502; 0.2677 0.4924 0.2522; 0.2331 0.2606 0.0038; 0.2329 0.2567 0.4997", "O": "0.8526 0.8492 0.8738; 0.8884 0.8561 0.6267; 0.8632 0.8604 0.3794; 0.8805 0.8524 0.1340; 0.9326 0.5948 0.8251; 0.8248 0.5961 0.5608; 0.9344 0.5902 0.3155; 0.8134 0.5906 0.0636; 0.8712 0.3449 0.8791; 0.8892 0.3538 0.6216; 0.8603 0.3595 0.3752; 0.8877 0.3631 0.1282; 0.9295 0.0888 0.8048; 0.8136 0.0863 0.5652; 0.9335 0.0938 0.3227; 0.8125 0.0965 0.0803; 0.6094 0.8590 0.8800; 0.6330 0.8884 0.6288; 0.6096 0.8889 0.3784; 0.6356 0.8999 0.1300; 0.5818 0.6457 0.5963; 0.6837 0.6605 0.3219; 0.5738 0.6560 0.0738; 0.6108 0.3881 0.8771; 0.6311 0.3793 0.6200; 0.6127 0.3937 0.3732; 0.6375 0.3899 0.1258; 0.6786 0.1486 0.8269; 0.5667 0.1527 0.5734; 0.6789 0.1581 0.3234; 0.5630 0.1588 0.0715; 0.3590 0.8587 0.8722; 0.3820 0.8599 0.6201; 0.3604 0.8578 0.3721; 0.3907 0.8578 0.1221; 0.4445 0.5937 0.8278; 0.3258 0.5969 0.5783; 0.4348 0.5943 0.3289; 0.3221 0.5933 0.0763; 0.3638 0.3584 0.8768; 0.3871 0.3572 0.6273; 0.3641 0.3592 0.3784; 0.3861 0.3578 0.1279; 0.4326 0.0863 0.8191; 0.3162 0.0927 0.5724; 0.4320 0.0923 0.3215; 0.3183 0.0900 0.0696; 0.1171 0.8829 0.8695; 0.1369 0.8920 0.6220; 0.1115 0.8913 0.3748; 0.1436 0.8853 0.1281; 0.1867 0.6524 0.8225; 0.0716 0.6556 0.5722; 0.1828 0.6558 0.3241; 0.0672 0.6590 0.0707; 0.1156 0.3921 0.8765; 0.1393 0.3917 0.6267; 0.1135 0.3912 0.3763; 0.1392 0.3998 0.1272; 0.1798 0.1555 0.8272; 0.0681 0.1580 0.5712; 0.1841 0.1580 0.3223; 0.0720 0.1711 0.0772"}}, "run_times": ["one phase's search with PET-MAD, and its r²SCAN+rVV10 relaxations in our DFT code, 6 runs (95 atoms): 792 to 3,794 s each on 4 vCPUs (AMD EPYC).", "one phase's r²SCAN+rVV10 relaxations in our DFT code as a clamped film, with starts and steps from PET-MAD, 3 runs (95 atoms): 109 to 260 s each on 8 vCPUs (AMD EPYC, Intel Xeon).", "r²SCAN+rVV10 relaxations and responses to fields and strains, for 2 phases, in our DFT code (95 atoms): 2,574 s on 16 vCPUs (AMD EPYC).", "the phases relaxed again in r²SCAN, in our DFT code, with steps from PET-MAD (95 atoms): 257 s on 8 vCPUs (Intel Xeon).", "r²SCAN relaxations and responses to fields and strains, for 2 phases, in our DFT code (95 atoms): 5,656 s on 16 vCPUs (Intel Xeon).", "the phases relaxed again in PBEsol, in our DFT code, with steps from PET-MAD (95 atoms): 365 s on 8 vCPUs (Intel Xeon).", "PBEsol relaxations and responses to fields and strains, for 2 phases, in our DFT code (95 atoms): 2,180 s on 16 vCPUs (Intel Xeon).", "the phases relaxed again in LDA, in our DFT code, with steps from PET-MAD (95 atoms): 401 s on 8 vCPUs (Intel Xeon).", "LDA relaxations and responses to fields and strains, for 2 phases, in our DFT code (95 atoms): 1,064 s on 16 vCPUs (AMD EPYC).", "HSE06 single points in our DFT code, with a search for lower electronic states (95 atoms): 23 s on one H100."]}